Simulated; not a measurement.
{"formula": "Na2Cu2CrTe4", "space_group": "C2/m", "property": "band gap", "method": {"name": "HSE06, without phonons or spin–orbit coupling", "program": "dft", "known_error": "In our tests HSE06 left no gap in two magnets that are measured to have one of about 1 eV or more."}, "notes": ["The calculation keeps the crystal's symmetry, so it could miss a gap that needs orbitals or charges to order, or atoms to pair.", "The remaining notes are on the crystal's structure and ground state.", "r²SCAN can give a metal moments that are too large, or that the real one lacks, and can choose the wrong order."], "caution": "The crystal's structure or ground state is in some doubt; see the notes after the results.", "values": {"band_gap_eV": 0.0}, "structure": {"cell": {"a": 15.287, "b": 4.017, "c": 7.831, "beta": 113.08}, "sites": [["Na", "4i", 0.1312, 0, 0.5687], ["Cu", "4i", 0.3066, 0, 0.0133], ["Cr", "2a", 0, 0, 0], ["Te", "4i", 0.1977, 0, 0.2008], ["Te", "4i", 0.4874, 0, 0.2349]], "relaxed_in": "r²SCAN", "starting_structure": "a calculated one from the Alexandria database"}, "ground_state": {"method": "r²SCAN", "program": "dft", "energy_above_hull_meV_per_atom": 28, "band_gap_eV": 0.0, "band_gap_with_spin_orbit_eV": 0.0, "magnetic_order": "antiferromagnetic", "kind_of_order_is_decided_in_this_method": false}, "notes_on_the_results": {"notes": ["The remaining notes are on the crystal's structure and ground state.", "The magnetic order is undecided, since the lowest states are too close to rank with confidence."]}, "run_times": {"this_property": ["HSE06 single point with band energies, 2 runs (36 atoms, 6 k-points, bands at 11 k-points, spin-polarised): 1.7 to 1.9 min each on 32 vCPUs (AMD EPYC).", "PBEsol+U single point, 6 runs (36 atoms, 4 k-points, spin-polarised): 12 to 31 s each on 4 vCPUs, summing to 2.1 min.", "PBEsol+U search for the lowest filling of the orbitals (36 atoms, 4 k-points, spin-polarised, light settings): 19 s on 4 vCPUs (AMD EPYC).", "Together these used 2.1 vCPU-hours."]}}